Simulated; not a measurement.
{"formula": "NaPbB5O9", "space_group": "P2_1/c", "property": "point defect", "of": {"defect": "Dy on Na's site"}, "method": {"name": "r²SCAN supercell at one k-point, searched from several starting structures in PBEsol, corrected for its size, and set against HSE06's band edges, with the 4f electrons of Dy held in the core, as many as Dy³⁺ has", "program": "VASP 6.6.1, with our DFT code for the band edges and the permittivity, and pydefect 0.10.1 for the correction", "known_error": "This sort of defect wasn't checked systematically, but donors' levels deeper than 0.1 eV were 0.4 eV from measured ones on average, and anion vacancies' 0.6 eV; any level at which the 4f shell of Dy gains or loses an electron is missing, and so is any charge that needs one; formation energies were 0.5 eV off for Schottky and Frenkel pairs, nearly all in halides, and a like calculation of neutral oxygen vacancies was 0.8 eV off."}, "notes": ["Charges from +2 to 0 were calculated, in a supercell of 128 atoms whose images lie 9.4 Å apart. There, at one mean-value k-point, away from Γ, VASP relaxed eleven defect structures with PBEsol, and then, with r²SCAN, the best at each charge that the defect held. A relaxation stops, often at its first step in the second functional, once it is predicted to gain under 4 meV more in the first or 8 meV in the second, and that gain is counted. One that runs out of steps may have up to 50 meV left. The size correction (after Kumagai and Oba) uses a static permittivity of 6.2 to 10.6 by axis.", "Only the nearest neighbours are listed, so longer bonds may be left out. In such a compound of Pb, HSE06's gap may be too wide as well as too narrow, and the levels' depths err with it. The edges' error also passes into the formation energies of charged states, and of those with a shallow or localised carrier.", "The remaining notes are on the crystal's structure and ground state.", "The gap in r²SCAN is typically 20 to 30% too narrow, by our tests.", "With spin–orbit coupling a gap in r²SCAN is usually too narrow, so it needn't be nearer the real one than the gap without."], "caution": "Some of these results are doubtful; see the notes after them.", "structure": {"cell": {"a": 6.525, "b": 13.067, "c": 8.594, "beta": 104.74}, "sites": [["Na", "4e", 0.0351, 0.0886, 0.3704], ["Pb", "4e", 0.4107, 0.7112, 0.4442], ["B", "4e", 0.0449, 0.1516, 0.8535], ["B", "4e", 0.0806, 0.2455, 0.1178], ["B", "4e", 0.2934, 0.5516, 0.7538], ["B", "4e", 0.3349, 0.1129, 0.7257], ["B", "4e", 0.4105, 0.562, 0.1314], ["O", "4e", 0.0044, 0.6733, 0.4933], ["O", "4e", 0.0107, 0.7436, 0.7556], ["O", "4e", 0.0828, 0.5636, 0.7211], ["O", "4e", 0.2463, 0.1934, 0.6024], ["O", "4e", 0.267, 0.1287, 0.8706], ["O", "4e", 0.2722, 0.0139, 0.6492], ["O", "4e", 0.3334, 0.6526, 0.0731], ["O", "4e", 0.3715, 0.0426, 0.3181], ["O", "4e", 0.4309, 0.6264, 0.7312]], "relaxed_in": "r²SCAN", "starting_structure": "a measured one from the Crystallography Open Database"}, "values": {"host_band_gap_eV": 5.95, "stable_charges": [2, 1, 0], "further_charges_may_be_stable": true, "transition_levels": [{"charges": "+2/+1", "above_valence_band_eV": 4.55, "below_conduction_band_eV": 1.39}, {"charges": "+1/0", "above_valence_band_eV": 4.82, "below_conduction_band_eV": 1.13}], "formation_energy_with_fermi_level_at_valence_band_top_eV": {"+2": -4.66, "+1": -0.11, "0": 4.7}, "formation_energy_with_fermi_level_in_mid_gap_eV": 1.28, "growth_for_these_energies": {"favours_the_defect": "most", "chemical_potentials_from_elements_at_0_K_eV": {"Dy": -5.91, "Na": -1.99}, "in_equilibrium_with": ["elemental Pb", "solid PbB₄O₇ from the Materials Project", "solid DyB₃O₆ from the Materials Project", "solid Na₂B₈O₁₃ from the Materials Project"]}, "unpaired_electrons_outside_4f_shells": {"+2": 0, "+1": 1, "0": 0}, "capture_of_a_carrier": {"charge_before": 1, "captures": "hole", "zero_phonon_line_eV": 4.55, "relaxation_energy_eV": 1.17, "mean_phonon_energy_meV": 69, "huang_rhys_factor": null, "classical_barrier_to_nonradiative_capture_eV": 2.44, "emission_peak_if_radiative_eV": 3.38, "emission_width_at_300_K_eV": 0.72}}, "ground_state": {"method": "r²SCAN", "program": "our DFT code", "energy_above_hull_meV_per_atom": 0, "magnetic_order": "none"}, "notes_on_the_results": {"notes": ["Aligned by the mean electrostatic potential, HSE06's valence-band top lies 0.61 eV below r²SCAN's, and its conduction-band bottom 0.26 eV above r²SCAN's, whose gap is 5.08 eV with the supercell's settings. These values leave out spin–orbit coupling, which narrows the ground state's gap by 0.43 eV. Unless it is said below, a deep level stays put while those edges move, so its depth changes by that edge's shift.", "At a charge of +2, it has 7 O at 2.28 to 2.45 Å and 1 B at 2.87 Å, where Na had 7 O at 2.38 to 2.70 Å and 1 B at 2.84 Å. At a charge of +1, with one unpaired electron and 70% of the atoms' spin on one Pb and one Dy, it has 7 O at 2.28 to 2.70 Å and 2 B at 2.72 to 2.90 Å, where Na had 7 O at 2.38 to 2.70 Å and 1 B at 2.84 Å. At a charge of 0, it has 7 O at 2.26 to 2.69 Å and 2 B at 2.55 to 2.94 Å, where Na had 7 O at 2.38 to 2.70 Å and 1 B at 2.84 Å.", "At a charge of +1 the defect can capture a hole from the valence-band top, which frees 4.55 eV. The atoms then move, by 4.8 amu^½ Å in mass-weighted distance, and give 1.17 eV to phonons, so the emission peaks at 3.38 eV. Of that relaxation, 0.38 eV is the correction for the cell's size, mostly for the ions' polarisation beyond it. The motion and its forces are only those within the cell. By the forces that set off that motion, the phonons' mean energy is 69 meV, and so the Huang–Rhys factor is 17. That makes the band 0.67 eV wide at half its height in the cold, and 0.72 eV at 300 K. The two states' parabolas cross 2.4 eV up, which is the classical barrier to capture without light. Any error in HSE06's gap passes into these energies. Stiff modes rule the phonons' mean energy, and far softer ones the atoms' motion, so that Huang–Rhys factor can't be trusted. This isn't the light of a transition within Dy's own d or f shells, which wasn't calculated. The hole is taken from its band's edge, though by this method it first traps itself in this crystal, by 1.08 eV, which would lower the zero-phonon line by as much. In our tests in GaN, this method's emission peaks were 0.15 to 0.9 eV too low.", "The 4f electrons of Dy are held in the core, so any band edge, level or trapping that they would bring is left out. No run was made at a negative charge, since the search stops where PBEsol shows no level of the defect's own for more electrons, so such a state isn't ruled out.", "O₂ is taken as no richer than at 1000 K and 1 bar, and all else is at 0 K. With the Fermi level less than 2.33 eV above the valence-band top its energy is below zero, so it would form until it had pushed the Fermi level back.", "The remaining notes are on the crystal's structure and ground state.", "The ground state's band edges weren't searched for again with spin–orbit coupling, so its gap with that may be too wide."]}, "run_times": {"this_property": ["Our DFT code, r²SCAN single point (64 atoms, 20 k-points): 11 s on 16 vCPUs (AMD EPYC).", "Our DFT code, HSE06 single point with band energies (64 atoms, 8 k-points, bands at 1 k-point): 4.0 min on 32 vCPUs (AMD EPYC).", "Our DFT code, r²SCAN single point with band energies (64 atoms, 45 k-points, bands at 4 k-points): 17 s on 16 vCPUs (AMD EPYC).", "Our DFT code, r²SCAN DFPT Γ-point phonons, permittivity and Born charges with their ground state (64 atoms, 20 k-points, further k-points of its own for the field's response): 5.8 min on 16 vCPUs (AMD EPYC).", "pydefect, finite-size charge corrections, 10 runs: 2 to 3 s each on 4 vCPUs (AMD EPYC), summing to 28 s.", "Its runs, timed or not, include those on the perfect crystal, and any on an element, but not those behind its hull of competing phases."]}}